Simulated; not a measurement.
{"formula": "ZrCr6Ge6", "space_group": "Amm2", "property": "relaxed structure and formation energy", "method": {"name": "r²SCAN", "program": "dft", "known_error": "On magnetic metals in our tests, it missed measured formation enthalpies by 0.08 eV per atom and volumes by 2% on average. Its competing phases and elements may have used any of our builds. Put on one zero, their energies agreed within 0.13 meV per atom in nine of ten, but about one magnetic run in fifty ended in another state."}, "notes": ["A learned potential took the relaxation's first steps, and DFT finished it. No distortion of lower symmetry was looked for, except any that an order of spins or orbitals brings, so the crystal may be unstable against one.", "The hull is built from a list of measured and predicted phases of these elements, in the same method. Most of those were relaxed by a learned potential and then loosely by DFT, which in a few left the potential's cell as it was.", "In our tests the cohesive energies of 22 transition metals missed by 0.4 eV per atom on average, and a compound carries its elements' errors in proportion.", "The states at the Fermi level are averaged over about 0.1 eV.", "A label such as Cr1 counts that element's sites, in the structure's order.", "The formation energy is relative to ω-Zr (lower in r²SCAN than its usual form), antiferromagnetic bcc Cr and diamond Ge.", "r²SCAN puts the magnetic metals Cr, Fe and Co too low in energy beside many of their compounds, so one that has been made can seem unstable, most of all where that element is among its competing phases. In our tests, the formation energies of CoSb, Co₂P, Zr₂Co, HfCo₂, FeGe, FeSi and Cr₃Si lay about 0.1 to 0.2 eV per atom above measured ones, but those of Pt's alloys with Cr or Fe (CrPt₃, FePt, FePt₃ and Fe₃Pt) lay about as far below.", "r²SCAN can give a metal moments that are too large, or that the real one lacks, and can choose the wrong order.", "r²SCAN's large moments on Cr made several metals' volumes over 5% too large in our tests."], "caution": "Some of these results are doubtful; see the notes after them.", "structure": {"cell": {"a": 8.27, "b": 9.173, "c": 5.178}, "sites": [["Zr", "2a", 0, 0, 0], ["Cr", "4c", 0.2486, 0, 0.4866], ["Cr", "8f", 0.251, 0.2435, 0.2685], ["Ge", "4c", 0.3415, 0, 0.9853], ["Ge", "4d", 0, 0.1645, 0.5151], ["Ge", "4e", 0.5, 0.1612, 0.5193]], "relaxed_in": "r²SCAN", "before_relaxation": {"source": "a calculated one, made by putting other elements into a structure from the Materials Project or the Crystallography Open Database and relaxing it with the learned potential PET-OMat", "space_group": "P6/mmm", "cell": {"a": 5.053, "c": 8.267}, "sites": [["Zr", "1a", 0, 0, 0], ["Cr", "6i", 0.5, 0, 0.2487], ["Ge", "2c", "1/3", "2/3", 0], ["Ge", "2d", "1/3", "2/3", 0.5], ["Ge", "2e", 0, 0, 0.3436]]}}, "values": {"formation_energy_eV_per_atom": -0.146, "energy_above_hull_meV_per_atom": 6, "cohesive_energy_eV_per_atom": 3.98, "band_gap_eV": 0.0, "states_at_fermi_level_per_eV_per_atom": 0.5, "unenhanced_sommerfeld_coefficient_mJ_per_K2_per_mol_of_atoms": 1.18, "density_g_per_cm3": 7.09, "volume_Å3_per_atom": 15.11, "magnetic_order": "antiferromagnetic", "kind_of_order_is_decided_in_this_method": true, "net_moment_μB_per_formula_unit": 0.0, "dimensions_of_bonding": 3, "is_polar": true, "nearest_neighbours_Å": {"Cr–Cr": 2.5, "Cr–Ge": 2.54, "Ge–Ge": 2.62, "Zr–Ge": 2.83}, "neighbours": {"Zr": "8 Ge at 2.83 to 3.08 Å and 12 Cr (2 at 3.25, 4 at 3.35 and 6 at 3.36 Å)", "Cr1": "4 Cr (2 at 2.50 and 2 at 2.77 Å), 6 Ge at 2.55 to 2.71 Å and 2 Zr at 3.25 and 3.36 Å [distorted icosahedron]", "Cr2": "4 Cr (1 at 2.50, 2 at 2.59 and 1 at 2.77 Å), 6 Ge at 2.54 to 2.77 Å and 2 Zr at 3.35 and 3.36 Å [distorted icosahedron]", "Ge1": "3 Ge (1 at 2.62 and 2 at 3.12 Å), 6 Cr (1 at 2.69, 3 at 2.71 and 2 at 2.77 Å) and 1 Zr at 2.83 Å", "Ge2": "6 Cr (2 at 2.54, 2 at 2.55 and 2 at 2.60 Å), 3 Zr (1 at 2.93, 1 at 3.06 and 1 at 3.08 Å) and 3 Ge (1 at 3.02 and 2 at 3.03 Å)", "Ge3": "6 Cr (2 at 2.55, 2 at 2.56 and 2 at 2.58 Å) and 5 Ge (1 at 2.96, 2 at 3.06 and 2 at 3.12 Å)"}, "lowest_mixture_of_other_formulas": [{"formula": "Cr5Ge3", "space_group": "I4/mcm", "share_of_atoms": 0.739, "formation_energy_eV_per_atom": -0.012, "structure_is_from": "the Materials Project"}, {"formula": "ZrGe2", "space_group": "Cmcm", "share_of_atoms": 0.231, "formation_energy_eV_per_atom": -0.625, "structure_is_from": "the Materials Project"}, {"formula": "Ge", "share_of_atoms": 0.031}], "energy_above_that_mixture_meV_per_atom": 6}, "notes_on_the_results": {"notes": ["The crystal's relaxation began in space group P6/mmm with 13 atoms in the primitive cell, and didn't keep that symmetry.", "No other structure of this formula was found to lie lower.", "A non-collinear magnetic order, of which none was calculated, is likely to be lower."]}, "run_times": {"relaxation_and_ground_state": ["r²SCAN single point, 30 runs: from 6 s (13 atoms, 294 k-points, light settings) to 5.3 min (26 atoms, 144 k-points, spin-polarised, light settings) on 4 vCPUs, summing to 35 min.", "r²SCAN single point, 9 runs (spin-polarised): from 10 s (13 atoms, 245 k-points, light settings) to 64 s (26 atoms, 120 k-points, light settings) on 16 vCPUs, summing to 4.4 min.", "r²SCAN relaxation, 6 runs (13 atoms, spin-polarised): from 27 s (245 k-points, 7 steps) to 68 s (245 k-points, 6 steps) on 4 vCPUs, summing to 4.5 min.", "r²SCAN relaxation, 5 runs (spin-polarised): from 10 s (13 atoms, 320 k-points, 5 steps) to 2.5 min (26 atoms, 192 k-points, 9 steps) on 16 vCPUs (AMD EPYC), summing to 4.6 min.", "r²SCAN relaxation, 3 runs (spin-polarised): from 6 s (13 atoms, 320 k-points, 9 steps) to 11 s (26 atoms, 120 k-points, 10 steps) on one H100 GPU, summing to 24 s.", "r²SCAN single point, 5 runs (13 atoms, spin-polarised, light settings): from 32 s (240 k-points) to 65 s (288 k-points) on 4 vCPUs, summing to 3.7 min.", "r²SCAN single point with band energies (26 atoms, 224 k-points, bands at 135 k-points, spin-polarised): 8 s on one H100 GPU.", "Together these used 5.3 vCPU-hours and 33 s of an H100."]}}